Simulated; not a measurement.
{"material": "amorphous In₇₅Hf₂₀Ga₅ oxide", "nominal_atomic_percent": {"Ga": 1.92, "Hf": 7.69, "In": 28.85, "O": 61.54}, "how_its_cells_were_made": "The learned potential PET-MAD-S 1.6 cooled 6 melts of about 104 atoms (starting temperature 3100 to 3600 K) at 68 to 240 K/ps, with its pressure corrected to DFT's, to 45% of their starting temperature, and then to 300 K in a few ps. VASP, in r²SCAN+rVV10 without spin, then relaxed each glass's atoms and volume at 0 K. Springs kept the hot anions from pairing. So fast a quench leaves more disorder than a real glass has, and the composition may really crystallise or unmix.", "cell": "Number 5 of 6. One cell's values scatter about the glass's.", "atoms_in_the_cell": {"Ga": 2, "Hf": 8, "In": 30, "O": 64}, "structure": {"method": "A learned potential's quench, last relaxed in r²SCAN+rVV10 by our DFT code.", "cubic_cell_side_angstrom": 11.039, "positions_angstrom": {"Ga": [[8.58, 4.59, 10.84], [0.91, 8.86, 0.59]], "Hf": [[0.1, 0.97, 10.13], [1.56, 3.85, 0.47], [7.89, 1.34, 10.37], [6.18, 7.99, 7.51], [10.53, 3.53, 8.04], [3.37, 8.51, 6.29], [1.02, 6.34, 5.86], [2.64, 9.78, 9.21]], "In": [[10.34, 0.01, 4.13], [3.41, 7.12, 1.01], [6.72, 10.71, 5.1], [5.25, 8.04, 3.57], [3.93, 4.73, 2.94], [3.58, 6.2, 8.8], [2.8, 2.66, 8.75], [4.88, 4.08, 10.93], [10.3, 6.72, 1.97], [10.01, 2.76, 2.23], [8.34, 10.1, 1.88], [0.28, 6.65, 9.44], [8.74, 8.18, 4.6], [1.5, 3.26, 4.66], [8.05, 3.04, 5.66], [7.43, 5.22, 2.83], [5.63, 0.47, 8.19], [11.02, 9.1, 7.1], [2.24, 9.05, 3.37], [2.15, 1.12, 2.42], [8.99, 6.36, 7.36], [4.89, 5.51, 5.79], [6.87, 2.06, 2.46], [8.91, 9.22, 9.79], [6.64, 7.15, 11.0], [6.39, 4.04, 8.2], [5.02, 10.3, 0.72], [9.01, 0.49, 7.31], [1.92, 0.84, 6.57], [4.59, 2.24, 5.37]], "O": [[7.6, 10.85, 8.98], [9.45, 2.04, 9.22], [8.44, 2.91, 0.73], [1.49, 8.19, 8.24], [9.8, 5.0, 9.56], [10.99, 2.07, 3.88], [8.43, 4.37, 7.33], [8.78, 10.23, 5.55], [3.21, 2.72, 10.86], [0.25, 10.82, 6.0], [6.04, 3.7, 6.06], [5.74, 5.85, 3.75], [10.83, 4.66, 1.36], [5.69, 5.98, 7.69], [4.79, 6.28, 10.61], [6.86, 4.69, 10.15], [1.87, 5.47, 9.97], [5.1, 7.58, 5.69], [9.41, 0.08, 0.06], [8.18, 5.99, 1.0], [3.46, 7.0, 3.12], [2.51, 8.31, 10.69], [3.13, 5.06, 1.11], [3.37, 10.56, 1.88], [10.32, 7.47, 5.89], [2.69, 1.46, 4.7], [4.25, 4.15, 8.79], [2.9, 10.18, 7.21], [0.93, 10.58, 2.92], [1.15, 10.38, 10.72], [5.71, 3.78, 1.89], [0.76, 3.0, 9.61], [5.24, 8.3, 1.36], [8.69, 0.86, 2.9], [6.99, 9.23, 3.61], [0.05, 5.42, 7.41], [7.31, 7.77, 9.11], [0.53, 1.92, 0.9], [3.62, 4.09, 4.87], [6.35, 2.17, 9.31], [9.77, 9.07, 3.0], [2.28, 3.18, 2.49], [9.01, 6.36, 3.56], [4.18, 8.19, 8.29], [6.64, 0.6, 0.91], [9.86, 7.85, 8.48], [10.3, 10.5, 8.6], [3.92, 9.48, 4.53], [10.48, 7.83, 0.06], [1.37, 2.94, 6.96], [8.17, 3.42, 3.59], [1.64, 8.22, 5.28], [7.16, 1.27, 6.52], [7.66, 8.94, 0.39], [9.81, 2.3, 6.54], [7.65, 7.46, 6.24], [1.19, 7.76, 2.03], [4.06, 1.62, 7.29], [5.79, 1.23, 4.02], [2.92, 6.3, 6.68], [4.44, 10.59, 9.77], [0.84, 5.17, 4.39], [5.8, 9.89, 6.82], [1.76, 0.72, 8.82]]}}, "density": {"method": "The volume that VASP's r²SCAN+rVV10 gave after the learned potential's quench.", "known_error": "It was 4% from the measured density (root mean square) in 45 oxide glasses and dense films.", "g_per_cm3": 7.45}, "thermal_conductivity": {"method": "Calculated by the harmonic theory of Allen and Feldman, in r²SCAN+rVV10 without spin, by our plane-wave PAW DFT code. That relaxed the cell's atoms again at its volume, to 0.003 eV/Å, and found its force constants by perturbation theory, at 500 eV and Γ. They were interpolated to 4×4×4 wavevectors, with the long-ranged forces of the Born charges. A mode's diffusivity sums its couplings to the others by the heat flux, and we gave that sum's delta function a Gaussian's standard deviation of 0.98 meV, which is four spacings of the lower half of the modes. The modes have Bose–Einstein statistics, and the structure is frozen at every temperature. Anharmonicity, the long free paths of sound waves, any electrons' heat and a film's interfaces are left out.", "known_error": "It usually reads low, and it failed its check on films. For about 55 bulk oxide glasses at room temperature, it gave a median 0.8 of the measured value, and 0.65 to 1.1 for eight in ten. About a quarter of those were measured as diffusivities, which we multiplied by our own heat capacities. For 19 oxide and nitride films the median was 0.8 too, but that range was 0.5 to 1.6, and it predicted the changes between one laboratory's films no better than assuming none. In–Zn and In–Ga–Zn oxides read 0.45 to 0.75, and no oxide of Hf or Zr could be checked. Other temperatures are nearly unchecked, and the cold values can be much lower still, as Si₃N₄'s was at 100 K.", "cautions": ["Some of these results are doubtful; see the notes after them."], "at_300_k_w_per_m_k": 0.82, "along_x_y_and_z_at_300_k_w_per_m_k": [0.818, 0.826, 0.817], "by_temperature_w_per_m_k": {"100 K": 0.454, "150 K": 0.598, "200 K": 0.701, "250 K": 0.772, "300 K": 0.82, "400 K": 0.879, "500 K": 0.91, "600 K": 0.929}, "notes_on_the_results": {"cautions": ["In this cell, the Bragg reflections are near or over our limit for a glass, so there may be some crystalline order."]}}, "dielectric_response": {"method": "Perturbation theory in r²SCAN+rVV10 by our DFT code, on a shifted 2×2×2 mesh, with the ions' part from the harmonic modes at Γ. One soft mode can dominate that part in a cell.", "known_error": "These weren't themselves checked against measurements. In 356 oxide cells both constants were a median 2% above those of a method in VASP, whose static constant erred by about 25% against measured oxides. That one was 1.6 to 1.8 times too high for five of nine films with much La or Zr, and only 0.4 to 0.6 of the four highest measured constants, those of Nb₂O₅, SrTa₂O₆, LaLuO₃ and a bismuth borate.", "electronic_dielectric_constant": 4.42, "static_dielectric_constant": 23.5, "mean_born_charges_e": {"Ga": 2.89, "Hf": 4.84, "In": 3.31, "O": -2.25}}, "notes_on_the_results": {"remarks": ["1 of the 6 melts showed Bragg peaks at first, and ended amorphous only when cooled again, faster."]}, "run_times": ["r²SCAN+rVV10 relaxation, perturbation theory with a field and Allen–Feldman sums in our DFT code (104 atoms): 755 s on 16 vCPUs (AMD EPYC)."]}